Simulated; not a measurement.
{"formula": "MnF2", "space_group": "P4_2/mnm", "property": "the gap and the moments in HISS, a hybrid with two range separations", "method": {"name": "a middle-range hybrid, starting from the crystal as relaxed in r²SCAN+U (U = 1.7 eV on Mn)", "program": "dft", "run_in": "HISS", "in_general": "HISS has exact exchange only at middle range (Lucero et al., 2012). Spin–orbit coupling and zero-point motion are left out. Allowing for those, in our tests it usually beat HSE06 in main-group semiconductors above 1.5 eV (tetrahedral ones mostly within 0.3), copper and silver halides, and wide-gap ionic crystals, though there it stays too narrow. Narrower gaps were too wide, and transition-metal oxides' by up to 3 eV. The DFT code gives the levels and the moments, and our own scripts find the band edges among them.", "caveats": ["The authors of HISS fitted its three parameters partly to the band gaps of a small set of solids, and this crystal may have been among them."]}, "notes": ["The DFT code calculated the crystal as relaxed in r²SCAN+U, with no atom moved and in its magnetic order, in HISS, which has exact exchange only at middle range, on PBE: at most 36%, where two electrons are 0.8 Å apart, and none where they meet or are far apart."], "values": {"band_gap_by_HISS_in_eV": 5.94, "excess_of_the_least_direct_gap_over_the_band_gap_by_HISS_in_eV": 0.03}, "structure": {"cell": {"a": 4.887, "c": 3.319}, "sites": [["Mn", "2a", 0, 0, 0], ["F", "4f", 0.3051, 0.3051, 0]], "relaxed_in": "r²SCAN+U (U = 1.7 eV on Mn)", "starting_structure": "a measured one from the Crystallography Open Database"}, "notes_on_the_results": {"notes": ["Band gap (HISS): 5.94 eV, indirect, from X to Γ. The least direct gap is 5.98 eV, at Γ. r²SCAN+U's own gap is 3.65 eV, and its least direct gap is 3.69 eV.", "Moments in HISS: Mn 4.29 (4.26 before) μB, with a net moment of 0.00 μB per formula unit."]}, "run_times": {"this_calculation": ["HISS single point with band energies (6 atoms, 64 k-points, bands at 2 k-points, spin-polarised): 17 s on 16 vCPUs (Intel Xeon)."]}}